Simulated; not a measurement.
{"formula": "BaHf(PO4)2", "space_group": "C2/m", "property": "point defect", "of": {"defect": "K on Ba's site"}, "method": {"name": "DD-RSH-CAM supercell at one k-point, with the atoms held where r²SCAN left them after a search in PBEsol, and corrected for its size", "program": "VASP 6.6.1, with our DFT code for the band gap and the permittivities, and pydefect 0.10.1 for the correction", "known_error": "Four deep acceptors' levels were 0.4 to 1.2 eV deeper than measured."}, "notes": ["Charges from +1 to −1 were calculated, in a supercell of 48 atoms whose images lie 9.5 Å apart. There, at one mean-value k-point, away from Γ, VASP relaxed nine defect structures with PBEsol, and then, with r²SCAN, the best at each charge that the defect held. A relaxation stops, often at its first step in the second functional, once it is predicted to gain under 4 meV more in the first or 8 meV in the second, and that gain is counted. One that runs out of steps may have up to 50 meV left. The size correction (after Kumagai and Oba) uses a static permittivity of 8.1 to 17.8 by axis.", "Only the nearest neighbours are listed, so longer bonds may be left out.", "The remaining notes are on the crystal's structure and ground state.", "The gap in r²SCAN is typically 20 to 30% too narrow, by our tests."], "caution": "Some of these results are doubtful; see the notes after them.", "values": {"host_band_gap_eV": 9.34, "stable_charges": [0, -1], "further_charges_may_be_stable": true, "transition_levels": [{"charges": "0/-1", "above_valence_band_eV": 2.48, "below_conduction_band_eV": 6.86}]}, "structure": {"cell": {"a": 8.546, "b": 5.313, "c": 7.892, "beta": 93.46}, "sites": [["Ba", "2a", 0, 0, 0], ["Hf", "2c", 0, 0, 0.5], ["P", "4i", 0.3636, 0, 0.719], ["O", "4i", 0.2282, 0, 0.5828], ["O", "4i", 0.313, 0, 0.8991], ["O", "8j", 0.0349, 0.2637, 0.3111]], "relaxed_in": "r²SCAN", "starting_structure": "a calculated one from the Materials Project"}, "ground_state": {"method": "r²SCAN", "program": "our DFT code", "energy_above_hull_meV_per_atom": 0, "magnetic_order": "none"}, "notes_on_the_results": {"notes": ["VASP then ran DD-RSH-CAM on three of the defect's structures and on the perfect cell, with the atoms held. Those are the states that were stable in r²SCAN or might become so, and the hybrid hasn't tested any other charge. The valence-band top is the perfect cell's highest level, moved by r²SCAN's step from its k-point to the true top, and the gap of 9.3 eV is DD-RSH-CAM's by our DFT code. These values leave out spin–orbit coupling, which narrows the ground state's gap by 0.02 eV. DD-RSH-CAM's share of exact exchange falls from 100% at short range to 35% at long range, which is the inverse of the crystal's electronic permittivity, and is half way between at 0.4 Å. Where a band edge is made of d levels whose shell isn't full, DD-RSH-CAM's gap can be far too wide: by 1 to 3 eV in the monoxides from MnO to NiO (Liu et al., 2020, J. Phys.: Condens. Matter 32, 015502). In our tests it is 0.7 eV too wide in TiO₂, whose shell is empty, and in LiCoO₂, whose cobalt has no moment, it is 6.5 eV where HSE06 gives 4.2.", "As the Fermi level rises through the gap, the defect's charge goes from 0 to −1. (0/−1) lies 2.48 eV above the valence-band top and 6.86 eV below the conduction-band bottom. No positive state was found to be stable in the gap (but no starting structure put a second hole into the first one's distortion).", "Counting from the valence-band top, the study from r²SCAN's energies, in HSE06's gap of 6.8 eV, has (0/−1) at 1.67 eV. That puts (0/−1) 5.15 eV below HSE06's conduction-band bottom. That study's energy at a charge of 0 isn't plain r²SCAN's, whose self-interaction tends to spread a carrier. The trapped hole's energy is taken from its orbital, as calculated in the same structure without that carrier.", "At a charge of −1, it has 10 O at 2.82 to 3.43 Å, where Ba had 10 O at 2.83 to 3.18 Å. At a charge of 0, with one unpaired electron and 83% of the atoms' spin on one O, it has 8 O at 2.75 to 3.32 Å, where Ba had 10 O at 2.83 to 3.18 Å (of which 2 O are now 3.50 to 3.58 Å away).", "At a charge of 0, DD-RSH-CAM leaves a force of 1.9 eV/Å, net of any in the perfect cell, on an atom, so that state might gain up to some tenths of an eV by relaxing. With self-interaction taken out, the study in r²SCAN traps a hole 1.67 eV from the valence-band top, at a charge of 0. Methods can differ by half an eV or more on such a carrier, even on one structure."]}, "run_times": {"this_property": ["Our DFT code, r²SCAN DFPT permittivity and Born charges with their ground state (12 atoms, 48 k-points, further k-points of its own for the field's response): 11 s on 16 vCPUs (AMD EPYC).", "Our DFT code, RPA@r²SCAN dielectric matrix at one q-point with its ground state (12 atoms, 3 k-points, 746 empty bands, 150 eV screening cutoff): 12 s on 16 vCPUs (AMD EPYC).", "Our DFT code, DD-RSH-CAM single point (12 atoms, 30 k-points): 46 s on 16 vCPUs (AMD EPYC).", "Our DFT code, DD-RSH-CAM's screened stand-in single point with band energies (12 atoms, 30 k-points, bands at 3 k-points): 53 s on 16 vCPUs (AMD EPYC).", "Our DFT code, r²SCAN single point (12 atoms, 48 k-points): 9 s on 4 vCPUs (AMD EPYC).", "Our DFT code, HSE06 single point with band energies (12 atoms, 30 k-points, bands at 3 k-points): 56 s on 16 vCPUs (AMD EPYC).", "Our DFT code, r²SCAN single point with band energies (12 atoms, 108 k-points, bands at 4 k-points): 10 s on 4 vCPUs (AMD EPYC).", "Our DFT code, r²SCAN DFPT Γ-point phonons, permittivity and Born charges with their ground state (12 atoms, 48 k-points, further k-points of its own for the field's response): 26 s on 16 vCPUs (AMD EPYC).", "pydefect, finite-size charge corrections, 18 runs: 2 to 3 s each on 4 vCPUs (AMD EPYC), summing to 39 s.", "Its runs, timed or not, include those on the perfect crystal, and the semilocal search for the defect's structures."]}}